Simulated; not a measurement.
{"formula": "AuTiF6", "space_group": "P-1", "property": "Bader charges", "method": {"name": "r²SCAN+U+rVV10 (U = 1.4 eV on Ti), with Bader's analysis of the density", "program": "our DFT code", "known_error": "In our tests on over 100 crystals, our DFT code's and VASP's mean charges of an element differed by 0.01 e in the median, and by about 0.3 e at most, in perchlorates, where our DFT code's match a calculation with all the electrons."}, "notes": ["A Bader charge is not an oxidation state: in a salt it's usually smaller, and in an alloy it also counts how the atoms share the space.", "Our own script averages the atoms' charges, and gives any maximum of the density on a bond between two like atoms of a non-metal or metalloid to those atoms.", "The values leave out spin–orbit coupling.", "The remaining notes are on the crystal's structure and ground state.", "With spin–orbit coupling a gap in r²SCAN+U+rVV10 is usually too narrow, so it needn't be nearer the real one than the gap without.", "r²SCAN+U+rVV10 can choose the wrong magnetic order, or give one to a crystal that really has none."], "caution": "The crystal's structure or ground state is in some doubt; see the notes after the results.", "structure": {"cell": {"a": 4.999, "b": 5.008, "c": 5.47, "alpha": 66.73, "beta": 87.76, "gamma": 61.4}, "sites": [["Au", "1a", 0, 0, 0], ["Ti", "1f", 0.5, 0, 0.5], ["F", "2i", 0.1393, 0.1459, 0.2626], ["F", "2i", 0.2425, 0.1888, 0.7228], ["F", "2i", 0.4847, 0.3965, 0.2959]], "relaxed_in": "r²SCAN+U+rVV10 (U = 1.4 eV on Ti)", "starting_structure": "a calculated one from the Alexandria database"}, "values": {"mean_charges_e": {"Au": 1.32, "Ti": 2.57, "F": -0.65}, "mean_basin_volumes_Å3": {"Au": 18.4, "Ti": 6.5, "F": 13.9}}, "ground_state": {"method": "r²SCAN+U+rVV10", "program": "our DFT code", "energy_above_hull_meV_per_atom": 49, "magnetic_order": "antiferromagnetic"}, "notes_on_the_results": {"notes": ["The remaining notes are on the crystal's structure and ground state.", "The crystal has moments on Au, which has no U, and in our tests on such compounds the gap in r²SCAN+U+rVV10 was typically a third of HSE06's."]}, "run_times": {"this_property": ["Our DFT code, r²SCAN+U+rVV10 single point with Bader charges (16 atoms, 192 k-points, spin-polarised): 60 s on 16 vCPUs (AMD EPYC)."]}}